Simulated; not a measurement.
{"series": "Core levels after adsorption of O on monoclinic ZrO₂(-111)", "what_changes": "how the surface is ended", "about": "These values are gathered from the members' own records, and the series may have further members that aren't given here. A pair of members is compared in the methods that have both. The methods disagree on it if two put it in opposite orders, each by more than any stated margin, and it's otherwise too close to tell if one is within that margin. Signs are counted likewise. A percentage is null where the mean size is within the margin. Agreement between methods doesn't show that they're right.", "quantities": [{"quantity": "O 1s binding energy from the clean face's vacuum level, in eV", "methods_and_checks": ["Plane-wave PAW DFT in VASP 6.6.1, as the difference of total energies with and without a core hole, corrected on a surface for the hole's periodic images. Each functional takes the same structure, which r²SCAN+rVV10 in our DFT code relaxed, mostly from a learned potential's proposal. Each element's binding energies are tied to one measured line, so the functionals' agreement on their size shows little, and it's their changes between members that test them. The runs have a frozen core, and on our test molecules r²SCAN's 2p shifts of Al, Si, P and S were on average 6 to 7% larger than all-electron PySCF's, by up to 0.6 eV, and some metals' were off by as large a share or more. A small shift whose initial- and final-state parts nearly cancel can be off by a larger one. A member with unlike atoms of an element gives the sort that its note names. Unless the quantity names an element, that atom can be of another element from one member to the next, as the one that binds comes first. Outside metals each face has its own zero, its vacuum level, so a change of binding energy between faces includes that of their potentials, and spectra wouldn't show it as it stands. Members can differ in their site and coverage, and their own records have the known errors."], "members": [{"member": "bare monoclinic ZrO₂(-111)", "note": "1s of O, bonded to O and 2 Zr of the surface; its own record has a doubt; its sort is unchecked against measurements. Its energy was slow to settle, probably as electrons drifted into a level that the hole pulls down, so every functional's value may include some or all of that transfer.", "r²SCAN": 537.5, "HSE06": 537.7, "PBEsol": 537.59}, {"member": "hydroxylated monoclinic ZrO₂(-111), with 4.5 bridging OH per nm²", "note": "1s of O, bonded to O and 3 Zr of the surface; its own record has a doubt; its sort is unchecked against measurements. Its energy was slow to settle, probably as electrons drifted into a level that the hole pulls down, so every functional's value may include some or all of that transfer.", "r²SCAN": 536.97, "HSE06": 537.0, "PBEsol": 537.15}], "agreement": {"margin": 0.1, "all methods": {"on_each_member's_sign": {"agree": 2, "disagree": 0}, "on_each_pair's_order": {"agree": 1, "disagree": 0}}, "HSE06 against r²SCAN": {"on_each_member's_sign": {"agree": 2, "disagree": 0}, "on_each_pair's_order": {"agree": 1, "disagree": 0}, "mean_difference": 0.115, "mean_absolute_difference_as_percent_of_the_mean_size": 0.0, "mean_absolute_difference_in_changes_between_members_as_percent_of_their_mean_size": 32.1}, "PBEsol against r²SCAN": {"on_each_member's_sign": {"agree": 2, "disagree": 0}, "on_each_pair's_order": {"agree": 1, "disagree": 0}, "mean_difference": 0.135, "mean_absolute_difference_as_percent_of_the_mean_size": 0.0, "mean_absolute_difference_in_changes_between_members_as_percent_of_their_mean_size": 17.0}}}, {"quantity": "shift from the substrate's own line, of a surface atom that the species has changed, in eV", "methods_and_checks": ["Plane-wave PAW DFT in VASP 6.6.1, as the difference of total energies with and without a core hole, corrected on a surface for the hole's periodic images. Each functional takes the same structure, which r²SCAN+rVV10 in our DFT code relaxed, mostly from a learned potential's proposal. Each element's binding energies are tied to one measured line, so the functionals' agreement on their size shows little, and it's their changes between members that test them. The runs have a frozen core, and on our test molecules r²SCAN's 2p shifts of Al, Si, P and S were on average 6 to 7% larger than all-electron PySCF's, by up to 0.6 eV, and some metals' were off by as large a share or more. A small shift whose initial- and final-state parts nearly cancel can be off by a larger one. A member with unlike atoms of an element gives the sort that its note names. Unless the quantity names an element, that atom can be of another element from one member to the next, as the one that binds comes first. Outside metals each face has its own zero, its vacuum level, so a change of binding energy between faces includes that of their potentials, and spectra wouldn't show it as it stands. Members can differ in their site and coverage, and their own records have the known errors."], "members": [{"member": "bare monoclinic ZrO₂(-111)", "note": "3d5/2 of surface Zr bonded to 6 O, and to O of the species; the mean of 1 at -0.11 and 1 at 0.23 in r²SCAN; its sort is unchecked against measurements", "r²SCAN": 0.06, "HSE06": 0.08, "PBEsol": 0.05}, {"member": "hydroxylated monoclinic ZrO₂(-111), with 4.5 bridging OH per nm²", "note": "3d5/2 of surface Zr bonded to 7 O, and to O of the species; its sort is unchecked against measurements", "r²SCAN": 0.18, "HSE06": 0.19, "PBEsol": 0.17}], "agreement": {"margin": 0.1, "all methods": {"on_each_member's_sign": {"agree": 1, "disagree": 0, "too_close_to_tell": 1}, "on_each_pair's_order": {"agree": 1, "disagree": 0}}, "HSE06 against r²SCAN": {"on_each_member's_sign": {"agree": 1, "disagree": 0, "too_close_to_tell": 1}, "on_each_pair's_order": {"agree": 1, "disagree": 0}, "mean_difference": 0.015, "mean_absolute_difference_as_percent_of_the_mean_size": 12.5, "mean_absolute_difference_in_changes_between_members_as_percent_of_their_mean_size": 8.3}, "PBEsol against r²SCAN": {"on_each_member's_sign": {"agree": 1, "disagree": 0, "too_close_to_tell": 1}, "on_each_pair's_order": {"agree": 1, "disagree": 0}, "mean_difference": -0.01, "mean_absolute_difference_as_percent_of_the_mean_size": 8.3, "mean_absolute_difference_in_changes_between_members_as_percent_of_their_mean_size": 0.0}}}]}